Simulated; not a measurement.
{"formula": "Sm3AlC", "space_group": "Pm-3m", "property": "plasma frequency and Fermi velocity", "method": {"name": "r²SCAN", "program": "Our DFT code and BoltzTraP2 26.3.1", "known_error": "In our tests on 28 metals, its plasma frequencies missed the measured ones by 13% in the median and were mostly too high, most of all in the magnets Fe and FeSn, at 1.7 and 2.6 times the measured."}, "notes": ["The sums over the Fermi surface are at 300 K, without spin–orbit coupling. The plasma frequency is Drude's, unscreened. All electrons are taken to have one mean free path λ, which isn't calculated. Correlations that make electrons heavier are left out.", "The remaining notes are on the crystal's structure and ground state.", "Sm is calculated as trivalent, with its 4f electrons held in the core, so their moment and levels are left out. Its PAW file is pslibrary's, regenerated with an added f projector that was set by agreement with VASP."], "caution": "Some of these results are doubtful; see the notes after them.", "values": {"plasma_frequency_eV": 1.28, "rms_fermi_velocity_1e5_m_per_s": 2.56, "resistivity_times_mean_free_path_1e-16_ohm_m2": 81.3}, "structure": {"cell": {"a": 5.013}, "sites": [["Sm", "3c", 0, 0.5, 0.5], ["Al", "1a", 0, 0, 0], ["C", "1b", 0.5, 0.5, 0.5]], "relaxed_in": "r²SCAN", "starting_structure": "a calculated one from the Materials Project"}, "ground_state": {"method": "r²SCAN", "program": "our DFT code", "energy_above_hull_meV_per_atom": 0, "magnetic_order_without_4f_moments": "none"}, "notes_on_the_results": {"notes": ["On their own k-mesh, these sums have 0.24 states per eV and atom at the Fermi level.", "A check of the slopes at some points suggests that the interpolation makes the plasma frequency about 3% too low.", "In this method it has few carriers, whose number rests on a slight overlap of the bands, so these figures are only rough."]}, "run_times": {"this_property": ["Our DFT code, r²SCAN single point with band energies, 10 runs (5 atoms, 500 k-points): from 7 s (bands at 35 k-points) to 25 s (bands at 320 k-points) on 4 vCPUs, summing to 2.4 min.", "Our DFT code, r²SCAN single point with band energies, 11 runs (5 atoms, 500 k-points): from 6 s (bands at 408 k-points) to 21 s (bands at 2,982 k-points) on 16 vCPUs, summing to 2.9 min.", "BoltzTraP2, band interpolation and Boltzmann transport, 6 runs (5 atoms): from 3 s (6 bands, 35 irreducible k-points) to 1.7 min (7 bands, 2,660 irreducible k-points) on 4 vCPUs (AMD EPYC), summing to 2.4 min.", "BoltzTraP2, band interpolation and Boltzmann transport, 2 runs (5 atoms, 7 bands): 14 min (7,308 irreducible k-points) and 49 min (14,910 irreducible k-points) on 32 vCPUs.", "Together these used 35 vCPU-hours."]}}